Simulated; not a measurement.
{"subject": "Segregation of Ru in place of Ni to the coincidence interface of NiAl(110) with Ru(0001)", "series": ["Guests in place of Ni at the coincidence interface of NiAl(110) with Ru(0001), in which the guest changes", "Ru in place of Ni at the interfaces of NiAl (CsCl type), in which the other material or the faces that meet changes"], "method": "Plane-wave PAW r²SCAN, at a cutoff of 480 eV, with no spin–orbit coupling, zero-point energy or entropy. The periodic cell has 172 sites and one guest for every 0.93 nm² of the interface, 8.1 Å from its images. Its size is fixed, and its second interface, whose atoms are held, is 14.3 Å away across the NiAl. The learned potential PET-MAD proposed forms at the interface from 72 starts. r²SCAN relaxed 7 of those forms, mostly the likeliest to be lowest. The perfect crystal, in a cell of 128 sites, was searched likewise. Throughout, the perfect crystal included, the guest replaces one Ni atom. It may prefer another sort of site, which isn't compared here. A guest beside a vacancy wasn't tried, and a large one may lie lower there. Nor was it tried on the sites of the Ru or inside that, where it may lie lower. Relaxations ran to 0.015 eV/Å, looser than the program's default, on 4 k-points with a Gaussian smearing of 0.25 eV. Each energy is a single point on 25 k-points, at a smearing of 0.15 eV, with a search for lower electronic states, extrapolated to no smearing. In those the program solves a few k-points and interpolates to the rest, which isn't its default, and the search's trials take a coarser mesh. The other cells' meshes are about as dense. The other methods are such single points on r²SCAN's lowest structures, scaled to their own volume of NiAl: PBEsol (360 eV, lengths × 0.9993) and RPBE (360 eV, lengths × 1.0186). Neighbours are an element's atoms up to 1.25 times as far as its nearest. A segregation energy is a form's energy less that of the guest's lowest form in the perfect crystal, so a negative one means that the interface binds it. Whether the guest would dissolve or precipitate isn't tested.", "known_errors": "In our tests on 6 cases at interfaces, twice the area moved the lowest segregation energy by 0.04 eV on average (8% of the mean size, and at most 0.11 eV), and the change in the work of separation by 0.07 eV on average (8% of the mean size, and at most 0.18 eV). Harder searches on other potentials found a form over 0.05 eV lower, in the bulk or at the interface, in none of 20 random cases, and on the faces in 4 of 20. None of those tests had a compound wire or SiO2. ", "lab_check": "Too few measurements could be compared to pass or fail our segregation energies at interfaces. Against the only one, a loosely measured enthalpy at Al's interface with Al₂O₃, r²SCAN bound the guest too weakly, by 57% of the measured size.", "clean_interface": {"method": "r²SCAN", "surface_cells_of_wire_and_partner": [8, 15], "angle_between_their_shortest_lattice_vectors_deg": 30.0, "wire_strain_percent": 0, "partner_principal_strains_percent": [-0.2, -2.2], "wire_thickness_A": 14.3, "partner_thickness_A": 8.7, "wire_atoms_in_a_full_layer": 16, "wire_atoms_added_at_the_interface": 0, "wires_outer_layers": [{"atoms": 16, "spacing_from_the_partners_first_layer_A": 2.24}], "pairs_across_the_interface": {"Al-Ru": {"shortest_A": 2.43, "within_3.2_A": {"pairs_per_nm2": 25.9, "mean_A": 2.75}}, "Ni-Ru": {"shortest_A": 2.44, "within_3.24_A": {"pairs_per_nm2": 24.8, "mean_A": 2.77}}}, "work_of_separation_J_m2": 3.7, "work_of_parting_one_layer_within_the_wire_J_m2": 3.58, "found_by": "learned potentials' searches over translations and the number of the wire's formula units, with the lowest forms relaxed in r²SCAN. The orientation and termination were chosen, and the interface was kept sharp."}, "in_the_perfect_crystal": [{"form": "in place of Ni", "r²SCAN": {"site_without_the_guest": {"neighbours": "8 Al at a mean 2.48 Å and 6 Ni at a mean 2.86 Å", "Voronoi_volume_A3": 11.7}, "guest_to_neighbours_A": {"Al": [2.51, 2.51, 2.51, 2.51, 2.51, 2.51, 2.52, 2.52], "Ni": [2.86, 2.86, 2.86, 2.86, 2.86, 2.86]}, "guest_Voronoi_volume_A3": 12.1, "largest_move_of_the_host_A": 0.03, "guest_Bader_charge_e": -3.12}}], "at_the_interface": [{"form": "in place of Ni, 3.1 Å from the plane (the tightest site)", "such_places_per_nm2": 2.16, "r²SCAN": {"site_without_the_guest": {"neighbours": "8 Al at a mean 2.49 Å and 6 Ni at a mean 2.86 Å", "Voronoi_volume_A3": 11.8}, "guest_to_neighbours_A": {"Al": [2.5, 2.5, 2.51, 2.51, 2.52, 2.53, 2.54, 2.55], "Ni": [2.86, 2.87, 2.87, 2.87, 2.88, 2.88]}, "guest_Voronoi_volume_A3": 12.2, "largest_move_of_the_host_A": 0.04, "guest_Bader_charge_e": -3.16, "segregation_energy_eV": -0.12}}, {"form": "in place of Ni, 3.1 Å from the plane", "such_places_per_nm2": 2.16, "r²SCAN": {"site_without_the_guest": {"neighbours": "8 Al at a mean 2.49 Å and 6 Ni at a mean 2.86 Å", "Voronoi_volume_A3": 11.8}, "guest_to_neighbours_A": {"Al": [2.5, 2.5, 2.51, 2.52, 2.52, 2.53, 2.53, 2.56], "Ni": [2.84, 2.87, 2.87, 2.88, 2.88, 2.88]}, "guest_Voronoi_volume_A3": 12.2, "largest_move_of_the_host_A": 0.05, "guest_Bader_charge_e": -3.13, "segregation_energy_eV": -0.1}}, {"form": "in place of Ni, 3.1 Å from the plane", "such_places_per_nm2": 2.16, "r²SCAN": {"site_without_the_guest": {"neighbours": "8 Al at a mean 2.49 Å and 6 Ni at a mean 2.86 Å", "Voronoi_volume_A3": 11.8}, "guest_to_neighbours_A": {"Al": [2.5, 2.5, 2.51, 2.52, 2.52, 2.52, 2.53, 2.56], "Ni": [2.82, 2.86, 2.87, 2.87, 2.87, 2.88]}, "guest_Voronoi_volume_A3": 12.2, "largest_move_of_the_host_A": 0.05, "guest_Bader_charge_e": -3.09, "segregation_energy_eV": -0.1}}, {"form": "in place of Ni, 3.1 Å from the plane", "such_places_per_nm2": 2.16, "r²SCAN": {"site_without_the_guest": {"neighbours": "8 Al at a mean 2.49 Å and 6 Ni at a mean 2.84 Å", "Voronoi_volume_A3": 11.8}, "guest_to_neighbours_A": {"Al": [2.51, 2.51, 2.51, 2.51, 2.53, 2.53, 2.54, 2.55], "Ni": [2.78, 2.84, 2.85, 2.88, 2.88, 2.88]}, "guest_Voronoi_volume_A3": 12.1, "largest_move_of_the_host_A": 0.05, "guest_Bader_charge_e": -3.03, "segregation_energy_eV": -0.09}}, {"form": "in place of Ni, 1.1 Å from the plane", "such_places_per_nm2": 1.08, "r²SCAN": {"site_without_the_guest": {"neighbours": "6 Al at a mean 2.43 Å, 4 Ru at a mean 2.89 Å and 4 Ni at a mean 2.93 Å", "Voronoi_volume_A3": 12.1}, "guest_to_neighbours_A": {"Al": [2.45, 2.45, 2.45, 2.45, 2.5, 2.5], "Ru": [2.68, 2.68, 3.17, 3.18], "Ni": [2.87, 2.88, 2.93, 2.95]}, "guest_Voronoi_volume_A3": 12.6, "largest_move_of_the_host_A": 0.12, "guest_Bader_charge_e": -2.69, "segregation_energy_eV": 0.16}}, {"form": "in place of Ni, 1.1 Å from the plane", "such_places_per_nm2": 1.08, "r²SCAN": {"site_without_the_guest": {"neighbours": "6 Al at a mean 2.45 Å, 3 Ru at a mean 2.71 Å and 4 Ni at a mean 2.91 Å", "Voronoi_volume_A3": 12.1}, "guest_to_neighbours_A": {"Al": [2.45, 2.45, 2.48, 2.48, 2.49, 2.53], "Ru": [2.69, 2.7, 2.91], "Ni": [2.79, 2.87, 2.87, 3.07]}, "guest_Voronoi_volume_A3": 12.6, "largest_move_of_the_host_A": 0.15, "guest_Bader_charge_e": -2.57, "segregation_energy_eV": 0.22}}, {"form": "in place of Ni, 1.2 Å from the plane (the roomiest site)", "such_places_per_nm2": 1.08, "r²SCAN": {"site_without_the_guest": {"neighbours": "6 Al at a mean 2.51 Å, 3 Ru at a mean 2.85 Å and 3 Ni at a mean 2.69 Å", "Voronoi_volume_A3": 12.5}, "guest_to_neighbours_A": {"Ru": [2.47, 3.04, 3.04], "Al": [2.49, 2.53, 2.57, 2.57, 2.61, 2.62], "Ni": [2.56, 2.85, 2.85, 3.01]}, "guest_Voronoi_volume_A3": 13.1, "largest_move_of_the_host_A": 0.09, "guest_Bader_charge_e": -1.92, "segregation_energy_eV": 0.34}}], "lowest_form": {"segregation_energy_eV": {"r²SCAN": -0.12, "PBEsol": -0.11, "RPBE": -0.11}, "agreement": "The methods agree on the sign. In r²SCAN, PBEsol and RPBE the interface binds the guest. They span 0.01 eV, or 8% of the largest."}, "cohesion": {"method": "The cell is parted between its two materials by 13 Å of vacuum, with a dipole correction, and relaxed. The change in the work of separation is the guest's energy on the faces less that in its lowest form at the interface (Rice and Wang's measure), so a positive one strengthens it and a negative one embrittles it. This is ideal brittle parting, with no plasticity, and it matters only as far as the guest gathers there. r²SCAN relaxed 2 of the potential's forms on the faces. The two materials stay joined at the cell's second interface.", "lab_check": "This sort missed its lab check, of the sign of a guest's effect on adhesion. With the guest in the lowest form that counted on either face, r²SCAN (in some cases r²SCAN+rVV10) had the right sign in 12 of 13 cases where it lowers a measured adhesion, and in 6 of 11 where it raises one (3 of 11 before we found values on oxides' faces unsound, and stopped counting them). With the guest kept on the wire's face those were 9 of 13 and 9 of 11. Most of the measurements are loose, and a bare face can be far more reactive than a real one.", "doubts": ["Some of these results are doubtful; see the notes after them."], "with_the_guest_on_the_face_of_the_wire": {"form": "in place of Ni, 2.1 Å beneath the outermost plane of the face of NiAl", "r²SCAN": {"site_without_the_guest": {"neighbours": "8 Al at a mean 2.50 Å and 6 Ni at a mean 2.83 Å", "Voronoi_volume_A3": 11.8}, "guest_to_neighbours_A": {"Al": [2.49, 2.5, 2.51, 2.51, 2.51, 2.51, 2.6, 2.6], "Ni": [2.83, 2.83, 2.85, 2.85, 2.87, 2.87]}, "guest_Voronoi_volume_A3": 12.2, "largest_move_of_the_host_A": 0.04, "guest_Bader_charge_e": -2.89, "change_in_work_function_eV": 0.02, "segregation_energy_eV": 0.04}, "change_in_work_of_separation_eV_per_guest": {"r²SCAN": 0.16, "PBEsol": 0.16, "RPBE": 0.17}, "at_this_coverage": {"r²SCAN": {"J_m2": 0.03, "percent_of_the_clean_work": 0.7}}, "agreement": "The methods agree on the sign. In r²SCAN, PBEsol and RPBE it raises the work of this parting, which may not be the easiest. They span 0.01 eV, or 6% of the largest."}, "with_the_guest_on_the_face_of_the_other_material": "No form there counted, so there's no value, though that parting may be the easier one.", "notes_on_the_results": {"doubts": ["The clean NiAl parts more easily within itself, so this isn't where the joint would break, and its own atoms may also gain by staying on the other face."]}}, "structure": {"about": "The lowest form at the interface, relaxed in r²SCAN, in Å, from the guest outwards. The interface is normal to z.", "cell": [[0.0, 8.099, 0.0], [-11.454, -4.05, 0.0], [-1.27, 0.0, 22.998]], "atoms": "Ru 0.00 0.00 0.00; Al -1.45 2.04 0.02; Al 1.44 -2.05 0.01; Al 1.45 2.05 -0.09; Al -1.44 -2.05 -0.09; Al -1.45 -0.01 -2.07; Al 1.45 0.00 -2.07; Al -1.46 0.23 2.07; Al 1.48 -0.21 2.06; Ni -2.86 0.02 0.01; Ni 2.87 -0.02 0.00; Ni -0.24 -2.03 2.01; Ni 0.27 2.03 2.02; Ni -0.01 2.02 -2.05; Ni 0.02 -2.02 -2.05; Ni -2.70 -2.03 1.94; Ni 2.75 2.03 1.90; Ni 0.00 4.04 0.02; Ni -2.86 2.03 -2.05; Ni 2.86 -2.03 -2.06; Ni -2.88 -2.04 -2.07; Ni 2.89 2.03 -2.07; Ni 0.00 0.00 -4.10; Ni 3.05 -2.04 2.02; Ni -3.10 2.03 2.04; Ru 1.07 0.75 4.27; Ru -1.18 -0.74 4.28; Al -4.27 -2.03 0.01; Al 4.28 2.03 -0.01; Al -4.29 2.03 -0.07; Al 4.29 -2.03 -0.07; Al -4.29 -0.01 -2.05; Al 1.44 4.05 -2.04; Al -1.43 -4.05 -2.04; Al 4.30 0.00 -2.05; Al -1.43 2.02 -4.08; Ru 1.15 -2.03 4.16; Al 1.43 2.03 -4.08; Al -1.43 -2.03 -4.08; Al 4.32 0.07 2.06; Ru -1.22 2.03 4.15; Al 1.44 -2.03 -4.09; Al -4.33 -0.09 2.06; Al 1.46 4.24 2.05; Al -1.45 -4.27 2.05; Ni 2.86 4.06 0.00; Ni -2.86 -4.07 0.02; Ni -2.86 -0.01 -4.08; Ni 2.87 0.00 -4.08; Ru 3.36 -0.71 4.26; Ru 1.07 3.29 4.26; Ru -1.18 -3.31 4.27; Ru -3.45 0.69 4.27; Ni -5.70 -0.02 -0.01; Ni 5.71 0.02 -0.01; Ni 0.00 -4.05 -4.04; Ru 3.46 2.03 4.24; Ru -3.54 -2.02 4.25; Al 4.32 3.98 2.05; Al -4.34 -3.96 2.05; Al -4.30 -4.05 -2.04; Al 4.30 4.05 -2.05; Al -4.28 2.02 -4.08; Al 4.29 -2.03 -4.09; Al -4.30 -2.03 -4.08; Al 4.31 2.02 -4.08; Al 1.43 0.00 -6.11; Al -1.43 0.00 -6.12; Ni -5.74 2.02 1.81; Ru -0.45 0.68 6.35; Ni 5.73 2.02 -2.03; Ni -2.86 -4.05 -4.07; Ni -5.75 -2.03 2.00; Ni 5.73 -2.03 -2.07; Ni 2.87 4.05 -4.08; Ni -0.01 2.02 -6.10; Ni 0.01 -2.02 -6.11; Ru 1.84 -0.67 6.36; Ru -0.43 -2.03 6.41; Ru 1.87 2.03 6.36; Ru -2.74 -0.68 6.35; Ni -2.84 2.02 -6.09; Ni 2.87 2.02 -6.09; Ni -2.86 -2.03 -6.10; Ni 5.73 -0.01 -4.08; Ni 2.86 -2.03 -6.13; Ru -5.76 -0.67 4.26; Ru -0.45 3.38 6.34; Ru 3.36 4.75 4.27; Ru -3.45 -4.73 4.27; Ru -2.74 2.03 6.40; Ru -5.77 2.03 4.26; Al -1.42 -4.05 -6.10; Al -4.28 0.00 -6.11; Al 1.42 4.05 -6.10; Al 4.30 0.00 -6.11; Ru 4.14 0.67 6.37; Ru -2.74 -3.36 6.35; Ru 4.14 -2.02 6.35; Ru -5.76 -3.37 4.26; Ni 5.73 4.06 -4.08; Ru -5.02 0.69 6.36; Ru 1.84 4.72 6.37; Ni 0.00 0.01 -8.17; Ru 4.14 3.38 6.37; Ru -5.05 -2.02 6.38; Al 1.43 2.03 -8.07; Al -1.43 -2.03 -8.07; Al -4.28 -4.05 -6.11; Al 4.30 4.05 -6.11; Al -1.42 2.02 -8.16; Al 1.41 -2.03 -8.18; Ru 1.08 0.68 8.50; Ni 5.73 -2.03 -6.09; Ru -1.20 -0.68 8.51; Ni 2.86 -0.02 -8.14; Ni 5.75 2.02 -6.11; Ni -2.85 0.01 -8.17; Ru -1.21 2.03 8.44; Ru 1.10 -2.03 8.47; Ni 0.00 -4.06 -8.17; Ru 3.37 -0.68 8.49; Ru 1.08 3.36 8.50; Ru -3.49 0.67 8.50; Ru -1.20 -3.37 8.51; Al -4.27 2.02 -8.06; Ru 3.38 2.02 8.50; Ru -5.02 -4.73 6.36; Al 4.30 2.02 -8.10; Ru -3.52 -2.03 8.47; Al 4.31 -2.03 -8.11; Al -4.27 -2.03 -8.16; Ni 2.86 4.07 -8.14; Ni -2.85 -4.06 -8.17; Ni 5.74 0.02 -8.14; Ru 3.37 4.73 8.49; Al -1.42 0.22 -10.19; Ru -5.78 -0.67 8.49; Al 1.48 -0.14 -10.20; Ru -3.49 -4.72 8.51; Ni -0.22 -2.03 -10.13; Ni 0.26 2.02 -10.18; Ru -5.81 2.02 8.51; Ni 2.84 2.02 -9.97; Ru -0.50 0.70 10.58; Ni -2.67 -2.03 -10.13; Ni 5.74 4.03 -8.14; Ni 2.98 -2.03 -10.15; Ru 1.81 -0.67 10.60; Ru -5.78 -3.38 8.49; Ni -3.10 2.02 -10.16; Ru -0.40 -2.03 10.64; Ru 1.85 2.02 10.59; Ru -2.75 -0.76 10.59; Al 4.30 -0.02 -10.20; Al -4.33 -0.16 -10.19; Ru -0.50 3.35 10.58; Al 1.48 4.18 -10.20; Al -1.42 -4.28 -10.19; Ru -2.74 2.02 10.72; Ru 4.14 0.69 10.60; Ru -2.75 -3.30 10.59; Ru 4.07 -2.03 10.61; Ru -5.01 0.74 10.59; Ni 5.81 -2.03 -9.99; Al -4.33 -3.90 -10.19; Ru 1.81 4.72 10.60; Ni 5.62 2.02 -10.15; Al 4.30 4.07 -10.20; Ru 4.14 3.36 10.60; Ru -5.11 -2.03 10.67; Ru -5.01 -4.79 10.59"}, "run_times": ["relaxations with the learned potential PET-MAD, which propose the guest's sites, 3 runs (128 to 172 atoms): 56 to 272 s each on 16 vCPUs (AMD EPYC, Intel Xeon).", "r²SCAN relaxation, 11 runs (128 to 172 atoms): 86 to 1,283 s each on 8 vCPUs (AMD EPYC, AMD EPYC 9755, Intel Xeon).", "r²SCAN single point, with a search for lower electronic states, in the DFT code, 2 runs (128 to 172 atoms): 30 to 83 s each on one H200.", "r²SCAN single point, with a search for lower electronic states, in the DFT code, 9 runs (128 to 172 atoms): 396 to 4,460 s each on 16 vCPUs (AMD EPYC, AMD EPYC 9755, Intel Xeon).", "PBEsol stresses of the perfect crystal, for its lattice, in the DFT code (2 atoms): 5 s on 16 vCPUs (AMD EPYC).", "PBEsol single point, with a search for lower electronic states, in the DFT code, 4 runs (128 to 172 atoms): 56 to 821 s each on 16 vCPUs (AMD EPYC, Intel Xeon).", "RPBE stresses of the perfect crystal, for its lattice, in the DFT code (2 atoms): 7 s on 16 vCPUs (AMD EPYC).", "RPBE single point, with a search for lower electronic states, in the DFT code, 4 runs (128 to 172 atoms): 70 to 796 s each on 16 vCPUs (AMD EPYC).", "PBEsol single point, with a search for lower electronic states, in the DFT code (172 atoms): 24 s on one H200.", "RPBE single point, with a search for lower electronic states, in the DFT code (172 atoms): 24 s on one H200.", "r²SCAN relaxation (172 atoms): 15 s on one H200.", "r²SCAN relaxation, 3 runs (172 atoms): 241 to 253 s each on 16 vCPUs (AMD EPYC).", "r²SCAN single point, with a search for lower electronic states, in the DFT code, in which at least one calculation stopped for want of memory, 2 runs: 156 to 215 s each on 16 vCPUs (Intel Xeon).", "r²SCAN single point, with a search for lower electronic states, in the DFT code, 2 runs (172 atoms): 90 to 111 s each on one H100.", "PBEsol single point, with a search for lower electronic states, in the DFT code (172 atoms): 32 s on one H100.", "RPBE single point, with a search for lower electronic states, in the DFT code (172 atoms): 34 s on one H100."]}